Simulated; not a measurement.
{"formula": "CmMnPO", "space_group": "P4/nmm", "property": "electric field gradients and quadrupole couplings", "method": {"name": "r²SCAN", "program": "dft", "known_error": "In our tests on 74 crystals, none a known magnet or with a U, 83 quadrupole couplings lay typically 10% from the measured ones, but small ones can be far off, and in four salts with nearly degenerate d orbitals Fe's Mössbauer splittings were mostly 1.6 to 3 times too large."}, "notes": ["The gradients are for atoms at rest. Vzz is the tensor's principal value of largest size. A coupling is the size of eQVzz/h, for the isotope's tabulated quadrupole moment Q (Stone, IAEA, INDC(NDS)-0833, 2021).", "Spin–orbit coupling is left out, which can move the gradients at and beside Cm. In our tests it moved some heavy elements' by next to nothing, and Bi's in Bi₂Se₃ by over half.", "The gradients are those of the magnetic state, whose order, uneven filling of the orbitals or slight distortion can give a site a gradient or an asymmetry that the structure's symmetry forbids. Where it makes a site's atoms differ, the largest is given. An NQR line leaves out the hyperfine field of that order, which would split it.", "The remaining notes are on the crystal's structure and ground state.", "Nearly all the compounds of Cm from which the hull is built are copies of like elements' compounds, so a missing competing phase is likelier than usual.", "r²SCAN can choose the wrong magnetic order, or give one to a crystal that really has none."], "caution": "The crystal's structure or ground state is in some doubt; see the notes after the results.", "values": {"sites": {"Cm": {"Vzz_1e21_V_per_m2": null}, "Mn": {"Vzz_1e21_V_per_m2": 2.97, "asymmetry": 0.13, "Vzz_axis": "along c", "isotope": "55Mn", "quadrupole_coupling_size_MHz": 23.7, "highest_NQR_line_MHz": 7.08}, "P": {"Vzz_1e21_V_per_m2": -1.87, "asymmetry": 0.11}, "O": {"Vzz_1e21_V_per_m2": 0.62, "asymmetry": 0.13, "isotope": "17O", "quadrupole_coupling_size_MHz": 0.385, "highest_NQR_line_MHz": 0.115}}}, "structure": {"origin_choice": 2, "cell": {"a": 3.956, "c": 8.631}, "sites": [["Cm", "2c", 0.25, 0.25, 0.3617], ["Mn", "2a", 0.75, 0.25, 0], ["P", "2c", 0.25, 0.25, 0.8378], ["O", "2b", 0.75, 0.25, 0.5]], "relaxed_in": "r²SCAN", "starting_structure": "a guess, made by putting other elements into another crystal's structure, with its cell estimated from like compounds, by learned potentials and a fit to DFT's volumes"}, "ground_state": {"method": "r²SCAN", "program": "dft", "energy_above_hull_meV_per_atom": 0, "magnetic_order": "antiferromagnetic", "kind_of_order_is_decided_in_this_method": false}, "notes_on_the_results": {"notes": ["In 10²¹ V/m², Vzz comes out as +24.8 (asymmetry 0.03) at Cm. That isn't given as a value, since the f shell may be partly filled, and this calculation can't be relied on for which of its orbitals are filled.", "By Löwdin's projections, Mn's d orbitals hold 5.60 electrons, and dxy + dx²−y² − (dxz + dyz)/2 − dz² is +0.07, with z along the axis of Vzz. These counts move charge from anions to cations, so they compare only between sites with like neighbours, and to about 0.03 electron. A positive imbalance makes Vzz more positive, but uneven p orbitals, which aren't counted, often outweigh it.", "The remaining notes are on the crystal's structure and ground state.", "Without a U, the gap in r²SCAN of a compound with moments on an open d shell can be several times too narrow.", "Its orders lie further apart than couplings of spins could put them, mostly by their fillings of the 5f orbitals, so the order is in doubt."]}, "run_times": {"this_property": ["r²SCAN single point with electric field gradients (8 atoms, 294 k-points, spin-polarised): 1.7 min on 4 vCPUs (Intel Xeon).", "r²SCAN single point (8 atoms, 294 k-points, spin-polarised): 1.8 min on 4 vCPUs (Intel Xeon).", "Together these used 14 vCPU-minutes."]}}